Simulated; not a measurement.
{"formula": "KLaMnWO6", "space_group": "P2_1", "property": "electric field gradients and quadrupole couplings", "method": {"name": "r²SCAN+U (U = 1.7 eV on Mn and 3 eV on W)", "program": "dft", "known_error": "In our tests on 74 crystals, none a known magnet or with a U, 83 quadrupole couplings lay typically 10% from the measured ones, but small ones can be far off, and in four salts with nearly degenerate d orbitals Fe's Mössbauer splittings were mostly 1.6 to 3 times too large."}, "notes": ["The gradients are for atoms at rest. Vzz is the tensor's principal value of largest size. A coupling is the size of eQVzz/h, for the isotope's tabulated quadrupole moment Q (Stone, IAEA, INDC(NDS)-0833, 2021). A site's number counts its element's sites in the structure's order.", "Spin–orbit coupling is left out, which can move the gradients at and beside W. In our tests it moved some heavy elements' by next to nothing, and Bi's in Bi₂Se₃ by over half.", "We haven't compared a gradient at W with measurement, so the known error doesn't cover it.", "The gradients are those of the magnetic state, whose order, uneven filling of the orbitals or slight distortion can give a site a gradient or an asymmetry that the structure's symmetry forbids. Where it makes a site's atoms differ, the largest is given. An NQR line leaves out the hyperfine field of that order, which would split it.", "The remaining notes are on the crystal's structure and ground state.", "In our tests on oxides of divalent Mn or Ni, the gap in r²SCAN with a U was mostly too narrow, by up to 1.8 eV.", "r²SCAN+U can choose the wrong magnetic order, or give one to a crystal that really has none."], "caution": "Some of these results are doubtful; see the notes after them.", "structure": {"cell": {"a": 5.666, "b": 5.655, "c": 8.153, "beta": 90.43}, "sites": [["K", "2a", 0.2416, 0, 0], ["La", "2a", 0.2467, 0.9657, 0.4992], ["Mn", "2a", 0.2558, 0.4869, 0.7571], ["W", "2a", 0.2441, 0.4912, 0.2463], ["O", "2a", 0.0095, 0.7794, 0.754], ["O", "2a", 0.043, 0.7581, 0.2438], ["O", "2a", 0.1806, 0.5067, 0.4947], ["O", "2a", 0.2926, 0.4888, 0.024], ["O", "2a", 0.4651, 0.2392, 0.3029], ["O", "2a", 0.4952, 0.2078, 0.6962]], "relaxed_in": "r²SCAN+U (U = 1.7 eV on Mn and 3 eV on W)", "starting_structure": "a calculated one from the Alexandria database"}, "values": {"sites": {"K": {"Vzz_1e21_V_per_m2": -1.02, "asymmetry": 0.32, "isotope": "39K", "quadrupole_coupling_size_MHz": 1.49, "highest_NQR_line_MHz": 0.757}, "La": {"Vzz_1e21_V_per_m2": -10.5, "asymmetry": 0.05, "isotope": "139La", "quadrupole_coupling_size_MHz": 52.5, "highest_NQR_line_MHz": 11.2}, "Mn": {"Vzz_1e21_V_per_m2": -0.57, "asymmetry": 0.15, "Vzz_axis": "at 58° to its shortest bond (to O)", "isotope": "55Mn", "quadrupole_coupling_size_MHz": 4.53, "highest_NQR_line_MHz": 1.35}, "W": {"Vzz_1e21_V_per_m2": 3.5, "asymmetry": 0.34}, "O1": {"Vzz_1e21_V_per_m2": 2.04, "asymmetry": 0.87, "isotope": "17O", "quadrupole_coupling_size_MHz": 1.26, "highest_NQR_line_MHz": 0.341}, "O2": {"Vzz_1e21_V_per_m2": 2.87, "asymmetry": 0.54, "isotope": "17O", "quadrupole_coupling_size_MHz": 1.78, "highest_NQR_line_MHz": 0.508}, "O3": {"Vzz_1e21_V_per_m2": 2.48, "asymmetry": 0.5, "isotope": "17O", "quadrupole_coupling_size_MHz": 1.53, "highest_NQR_line_MHz": 0.44}, "O4": {"Vzz_1e21_V_per_m2": 1.35, "asymmetry": 0.12, "isotope": "17O", "quadrupole_coupling_size_MHz": 0.835, "highest_NQR_line_MHz": 0.25}, "O5": {"Vzz_1e21_V_per_m2": 2.6, "asymmetry": 0.05, "isotope": "17O", "quadrupole_coupling_size_MHz": 1.61, "highest_NQR_line_MHz": 0.483}, "O6": {"Vzz_1e21_V_per_m2": 2.96, "asymmetry": 0.26, "isotope": "17O", "quadrupole_coupling_size_MHz": 1.83, "highest_NQR_line_MHz": 0.542}}}, "ground_state": {"method": "r²SCAN+U", "program": "dft", "energy_above_hull_meV_per_atom": 0, "magnetic_order": "antiferromagnetic"}, "notes_on_the_results": {"notes": ["Among the atoms of Mn, Vzz lies along 2 different directions.", "By Löwdin's projections, Mn's d orbitals hold 5.22 electrons, and dxy + dx²−y² − (dxz + dyz)/2 − dz² is 0.00, with z along the axis of Vzz. These counts move charge from anions to cations, so they compare only between sites with like neighbours, and to about 0.03 electron. A positive imbalance makes Vzz more positive, but uneven p orbitals, which aren't counted, often outweigh it.", "Where the asymmetry is near 1, Vzz's sign and axis say little.", "The remaining notes are on the crystal's structure and ground state.", "In rougher runs, whose k-points may differ, another magnetic order lies only 1.8 meV per Mn above the one that is given, and has a gap in r²SCAN+U that is about 0.4 eV narrower."]}, "run_times": {"this_property": ["r²SCAN+U single point with electric field gradients (40 atoms, 80 k-points, spin-polarised): 2.1 min on 16 vCPUs (Intel Xeon).", "r²SCAN+U single point (40 atoms, 80 k-points, spin-polarised): 4.8 min on 16 vCPUs (Intel Xeon).", "Together these used 1.8 vCPU-hours."]}}